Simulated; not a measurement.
{"formula": "La3WN5", "space_group": "I4/mcm", "property": "refractive index and optical absorption", "method": {"name": "r²SCAN by independent particles, moved to HSE06's gap, without excitons, local fields, phonons or spin–orbit coupling", "program": "dft", "known_error": "In our tests on 54 crystals with direct gaps over 1.2 eV, it missed the refractive index measured below the gap by 3% on average, while Abbe numbers were about a quarter too high, and absorption near the edge was often only half the measured."}, "notes": ["If p, d or f levels of W form a band edge, spin–orbit coupling mixes them, which can brighten a weak or forbidden transition, though not one that parity forbids. r²SCAN misplaces the f levels of La, so the transitions from or to them are unreliable.", "The onsets share the error of HSE06's gap. In our tests on 150 semiconductors to which it gave 1 to 4 eV, HSE06 missed the measured gap by 0.3 eV on average, and was up to about 1 eV too narrow in ionic ones.", "Coordinates of k are in the reciprocal axes of the conventional cell."], "caution": "Some of these results are doubtful; see the notes after them.", "values": {"refractive_index_at_long_wavelengths": 2.82, "electronic_permittivity": 7.98, "refractive_index_at_589_nm": 3.11, "refractive_index_at_589_nm_by_polarisation": {"across c": 3.07, "along c": 3.2}, "birefringence_at_long_wavelengths": 0.065, "birefringence_at_589_nm": 0.134, "abbe_number": null, "onset_of_direct_absorption_at_1_per_μm_eV": 2.3, "onset_above_band_gap_eV": 0.69, "onset_of_direct_absorption_at_10_per_μm_eV": 2.9, "direct_absorption_at_589_nm_per_μm": 0.19, "efficiency_of_an_ideal_solar_cell_0.5_μm_thick_by_direct_absorption_percent": 13.9}, "structure": {"cell": {"a": 6.953, "c": 11.781}, "sites": [["La", "4a", 0, 0, 0.25], ["La", "8h", 0.1793, 0.6793, 0], ["W", "4b", 0, 0.5, 0.25], ["N", "4c", 0, 0, 0], ["N", "16l", 0.1493, 0.6493, 0.3462]], "relaxed_in": "r²SCAN", "starting_structure": "a calculated one from the Open Quantum Materials Database"}, "ground_state": {"method": "r²SCAN", "program": "dft", "energy_above_hull_meV_per_atom": 26, "magnetic_order": "none"}, "notes_on_the_results": {"notes": ["Every transition is moved up by 0.54 eV, which makes the least direct gap 1.64 eV, as in HSE06. The band gap in HSE06 is 1.61 eV, and without phonons nothing is absorbed between the two.", "The transition across r²SCAN's least direct gap, at a point near k = (0, 0, 0.68), is weak: its Kane energy 2|p|²/m is 0.02 eV, as a mean over polarisations (0.03 across c and 0.00 along c). That is summed over the 2 transitions within about 0.03 eV of the lowest. The first transition at that point whose mean Kane energy is 1 eV or more lies 1.97 eV higher.", "Direct absorption that is under 1 per μm, but can still matter in a thick piece, begins at the least direct gap of 1.64 eV.", "The polarisations' onsets lie close together: their spread, from where one reaches 1 per μm to where all do, is 0.05 eV.", "Up to 9 eV, the mean ε₂, smoothed, has peaks of 9.3 at 5.1 eV, 8.1 at 6.4 eV and 7.6 at 8.2 eV.", "Light of 589 nm lies above the direct gap, so the index there is the real part of a complex one, which we haven't tested and which can change fast with the wavelength. The mean index rises by 0.3426 from 656 to 486 nm, for an Abbe number of 6.2, which doesn't count, since the crystal absorbs at or near those wavelengths.", "Sunlight (AM1.5G) offers 25.2 mA/cm² above the band gap of 1.61 eV, of which a film 500 nm thick on a mirror, with no reflection at its front, absorbs 11.7. With only the radiative loss of a perfect absorber with that gap, a film's efficiency would be 13.9%.", "The remaining notes are on the crystal's structure and ground state.", "The crystal lies 26 meV per atom above another structure of this formula, one from our own calculations in space group P6_3mc.", "At its size, the gap in r²SCAN is typically 20 to 40% too narrow, by our tests, and can be under half the real one."]}, "run_times": {"this_property": ["HSE06 single point with band energies (18 atoms, 75 k-points, bands at 4 k-points): 40 s on 16 vCPUs (AMD EPYC).", "r²SCAN single point with independent-particle optics, 2 runs (18 atoms, 75 k-points): 19 s (1 k-point for the optics, 107 empty bands) and 4.0 min (141 empty bands) on 4 vCPUs (AMD EPYC).", "Together these used 28 vCPU-minutes."]}}